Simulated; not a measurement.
{"formula": "SrLaSi3", "space_group": "Cmcm", "property": "optical response and colour of a metal", "method": {"name": "r²SCAN", "program": "dft", "known_error": "In our tests on 21 metals, its reflectance near 633 nm missed the measured one by 4 percentage points in the median, but by 19 to 28 in copper, TiN and AuAl₂, and in an earlier test by 38 in VN."}, "notes": ["The spectrum is that of independent particles, without local fields or spin–orbit coupling. The free electrons' damping isn't calculated, but taken as 0.1 eV. The transitions between bands are smeared by 0.1 eV, and their lifetimes, which would smooth peaks and dips, are left out.", "A reflectance is a flat surface's at normal incidence, and the colour is that of its mirror reflection in daylight. They and ε are means over polarisations. The film is free-standing and has that mean ε, and the sunlight is AM1.5G. The sphere is far smaller than the wavelength, and a value for a range is a mean over photon energy. The dip is the lowest clear local minimum from 390 to 750 nm, and its place is only rough.", "r²SCAN misplaces the f levels of La, so the transitions from or to them are unreliable.", "The lowest plasmon is taken as the first energy at which ε₁ rises through zero with an ε₂ under 2, or under 5 if that zero is sharp. The strongest peak of energy loss can lie far higher. Over 8 eV ε₁ often grazes zero, so the plasmon can be many eV wide, and another zero could have counted. Its energy hasn't been tested against measurement."], "values": {"unscreened_plasma_energy_of_free_electrons_eV": 3.12, "least_unscreened_plasma_energy_over_polarisations_eV": 2.01, "polarisation_of_plasmon_and_onset": "along c", "lowest_plasmon_eV": 13.38, "interband_onset_eV": null, "reflectance_percent": {"450 nm": 38, "550 nm": 39, "633 nm": 44, "650 nm": 45}, "permittivity_at_633_nm": {"ε1": 0.04, "ε2": 10}, "dip_in_reflectance": {"wavelength_nm": 480, "reflectance_percent": 35}, "interband_ε2": {"0.5 eV": 63, "0.75 eV": 38, "1 eV": 32, "1.25 eV": 24, "1.5 eV": 17, "2 eV": 10, "3 eV": 16, "5 eV": 7.3}, "colour_CIELAB": {"L*": 69, "a*": 4, "b*": 2, "C*": 4}, "sunlight_absorbed_by_an_opaque_piece_percent": 47, "daylight_through_a_10_nm_film_percent": 40, "width_of_hyperbolic_range_eV": 0.0, "absorption_of_a_small_sphere_in_water_um2_per_um3": {"400 to 700 nm": 16, "700 to 1350 nm": 7.3}, "mean_interband_ε2_from_800_to_2500_nm": 32}, "structure": {"cell": {"a": 4.61, "b": 25.581, "c": 4.042}, "sites": [["Sr", "4c", 0, 0.2011, 0.25], ["La", "4c", 0, 0.9319, 0.25], ["Si", "4c", 0, 0.3333, 0.25], ["Si", "4c", 0, 0.5224, 0.25], ["Si", "4c", 0, 0.6149, 0.25]], "relaxed_in": "r²SCAN", "starting_structure": "a calculated one from the Alexandria database"}, "ground_state": {"method": "r²SCAN", "program": "dft", "energy_above_hull_meV_per_atom": 25, "magnetic_order": "none"}, "notes_on_the_results": {"notes": ["The free electrons' plasma energy is 3.12 eV (2.7 along a, 2.0 along b and 4.2 along c). The plasmon is given for light polarised along c, where the crystal conducts best. That polarisation's ε₁ first rises through zero at 2.18 eV, but with an ε₂ of 9.6 that is too damped to count as a plasmon. The lowest zero that is sharp, or has little loss, is the plasmon at 13.38 eV.", "Up to 8 eV, the mean ε₂ of the transitions between bands has a local peak of 16 at 3.1 eV. For light polarised along c, the ε₂ of the transitions between bands is already over 1 at 0.3 eV, the lowest energy that is looked at, so no onset is given. A clear window, in which it stays under 1 just above the plasmon, is looked for only where the plasmon lies under 5 eV.", "At 633 nm, by axis, ε is 4.3 + 8.4i along a, 1.1 + 12i along b and −5.2 + 9.9i along c. Depending on the polarisation, it reflects 33% along a, 44% along b and 56% along c, a contrast of 23 points.", "Between 0.5 and 5 eV, a small sphere of it in water absorbs with its most prominent peak at 2.48 eV, where its cross-section for each volume is 19 μm² per μm³ and ε is −0.10 + 10i for the polarisation that absorbs most. By 5 eV that cross-section has risen further, to 73. The sphere's plasmon needs ε₁ near −3.5 and a small ε₂.", "From 3.11 eV to 4.63 eV, ε₁ is negative for one polarisation and positive for another, and that is the widest of several such stretches. But to count as hyperbolic it has to be larger in size than ε₂ in both, and no such range is 0.05 eV wide. Within that stretch it comes nearest at 3.77 eV, where ε is 3.6 + 11i along a, −3.1 + 14i along b and −4.1 + 13i along c."]}, "run_times": {"this_property": ["r²SCAN single point with independent-particle optics (10 atoms, 240 k-points, 136 bands, k·p interpolation between the k-points): 2.4 min on 4 vCPUs (AMD EPYC)."]}}